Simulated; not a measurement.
{"formula": "LaTa3O9", "space_group": "C2/m", "property": "point defect", "of": {"defect": "N on O's site", "site": ["O", "8j", 0.0091, 0.2406, 0.7673]}, "method": {"name": "HSE06 supercell at one k-point, with the atoms held where r²SCAN left them after a search in PBEsol, and corrected for its size", "program": "VASP 6.6.1, with our DFT code for the band gap and the permittivities, and pydefect 0.10.1 for the correction"}, "notes": ["In such a compound of Ta, HSE06's gap may be too wide as well as too narrow, and the levels' depths err with it.", "The remaining notes are on the crystal's structure and ground state.", "The gap in r²SCAN is typically 20 to 30% too narrow, by our tests."], "caution": "Some of these results are doubtful; see the notes after them.", "structure": {"cell": {"a": 16.651, "b": 5.541, "c": 9.689, "beta": 125.02}, "sites": [["La", "4i", 0.1681, 0, 0.0008], ["Ta", "4i", 0.0846, 0, 0.2518], ["Ta", "4i", 0.2473, 0, 0.734], ["Ta", "4i", 0.424, 0, 0.26], ["O", "2a", 0, 0, 0], ["O", "2d", 0, 0.5, 0.5], ["O", "4i", 0.1656, 0, 0.4963], ["O", "4i", 0.3248, 0, 0.0004], ["O", "8j", 0.0091, 0.2406, 0.7673], ["O", "8j", 0.165, 0.2412, 0.233], ["O", "8j", 0.1734, 0.2495, 0.7703]], "relaxed_in": "r²SCAN", "starting_structure": "a calculated one from the Materials Project"}, "values": {"host_band_gap_eV": 3.79, "stable_charges": [3, 2, 0, -1], "further_charges_may_be_stable": true, "transition_levels": [{"charges": "+3/+2", "above_valence_band_eV": 1.05, "below_conduction_band_eV": 2.74}, {"charges": "+2/0", "above_valence_band_eV": 1.53, "below_conduction_band_eV": 2.26}, {"charges": "0/-1", "above_valence_band_eV": 1.59, "below_conduction_band_eV": 2.2}]}, "ground_state": {"method": "r²SCAN", "program": "our DFT code", "energy_above_hull_meV_per_atom": 16, "magnetic_order": "none"}, "notes_on_the_results": {"notes": ["Charges from +3 to −1 were calculated, in a supercell of 78 atoms whose images lie 9.7 Å apart. There, at one mean-value k-point, away from Γ, VASP relaxed 22 defect structures with PBEsol, and then, with r²SCAN, the best at each charge that the defect held. A relaxation stops, often at its first step in the second functional, once it is predicted to gain under 4 meV more in the first or 8 meV in the second, and that gain is counted. One that runs out of steps may have up to 50 meV left. The size correction (after Kumagai and Oba) uses a static permittivity of 58 to 131 by axis. Of three sites it is on the one that is lowest at a charge of −1, by 0.11 and 0.15 eV in PBEsol. Its other charges were started only there, and on another site its levels may differ. Of the seven sites that O has, only three were calculated.", "VASP then ran HSE06 on five of the defect's structures and on the perfect cell, with the atoms held. Those are the states that were stable in r²SCAN or might become so, and the hybrid hasn't tested any other charge. The valence-band top is the perfect cell's highest level, moved by r²SCAN's step from its k-point to the true top, and the gap of 3.8 eV is HSE06's by our DFT code. These values leave out spin–orbit coupling, which narrows the ground state's gap by 0.05 eV.", "As the Fermi level rises through the gap, the defect's charge goes from +3 to +2, then 0, then −1. (+3/+2) lies 1.05 eV above the valence-band top and 2.74 eV below the conduction-band bottom. (+2/0) lies 1.53 eV above the valence-band top and 2.26 eV below the conduction-band bottom. It takes more than one electron at once (negative U), and there the charge +1 lies 0.13 eV higher. (0/−1) lies 1.59 eV above the valence-band top and 2.20 eV below the conduction-band bottom.", "Counting from the valence-band top, the study from r²SCAN's energies, in the same gap, has (+3/+2) at 1.07 eV; (+2/0) at 1.42 eV; (0/−1) at 1.61 eV.", "At a charge of −1, it has 2 Ta at 1.90 Å and 1 La at 2.57 Å, where O had 2 Ta at 1.93 to 1.98 Å and 1 La at 2.65 Å. At a charge of 0, with one unpaired electron and 68% of the atoms' spin on one N, it has 2 Ta at 2.00 Å and 1 La at 2.63 Å, where O had 2 Ta at 1.93 to 1.98 Å and 1 La at 2.65 Å. At a charge of +2, with one unpaired electron and 81% of the atoms' spin on one N and one O, it has 1 O at 1.36 Å, 2 Ta at 2.09 to 2.12 Å and 1 La at 2.85 Å, where O had 2 Ta at 1.93 to 1.98 Å and 1 La at 2.65 Å, and lies 0.4 Å off the site, and one O atom has moved 1.3 Å towards the defect's site. At a charge of +3, it has 1 O at 1.27 Å and 1 Ta at 2.13 Å, where O had 2 Ta at 1.93 to 1.98 Å and 1 La at 2.65 Å (of which 1 La is now 3.01 Å away and 1 Ta is now 2.19 Å away), and lies 0.5 Å off the site, and one O atom has moved 1.5 Å towards the defect's site.", "At a charge of +3, HSE06 leaves a force of 1.6 eV/Å, net of any in the perfect cell, on an atom, so that state might gain up to some tenths of an eV by relaxing.", "No charge more positive than +3 was calculated, though it may reach one, so a level may be missing. Only the nearest neighbours are listed, so longer bonds may be left out.", "The remaining notes are on the crystal's structure and ground state.", "The crystal lies 16 meV per atom above another structure of this formula, one built by analogy with a form of PrTa₃O₉, in space group P2_1/m.", "Another structure of this formula, a measured one (COD 1540895) in space group Pnma, lies 12 meV per atom below the crystal."], "on_the_method": {"known_error": "Only two deep acceptors' levels were checked, which were 0.06 and 0.13 eV deeper than measured."}}, "run_times": {"this_property": ["Our DFT code, r²SCAN single point (26 atoms, 36 k-points): 16 s on 4 vCPUs (AMD EPYC).", "Our DFT code, HSE06 single point with band energies (26 atoms, 36 k-points, bands at 4 k-points): 4.8 min on 16 vCPUs (AMD EPYC).", "Our DFT code, r²SCAN single point with band energies (26 atoms, 72 k-points, bands at 4 k-points): 10 s on 16 vCPUs (AMD EPYC).", "Our DFT code, r²SCAN DFPT Γ-point phonons, permittivity and Born charges with their ground state (26 atoms, 36 k-points, further k-points of its own for the field's response): 1.9 min on 16 vCPUs (AMD EPYC).", "Our DFT code, r²SCAN DFPT Γ-point phonons with their ground state (26 atoms, 108 k-points): 2.4 min on 16 vCPUs (AMD EPYC).", "pydefect, finite-size charge corrections, 28 runs: 2 to 3 s each on 4 vCPUs, summing to 64 s.", "Its runs, timed or not, include those on the perfect crystal, and the semilocal search for the defect's structures."]}}